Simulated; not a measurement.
{"formula": "C6H7CdI2NO", "space_group": "P-1", "property": "Bader charges", "method": {"name": "r²SCAN+rVV10, with Bader's analysis of the density", "program": "our DFT code", "known_error": "In our tests on over 100 crystals, our DFT code's and VASP's mean charges of an element differed by 0.01 e in the median, and by about 0.3 e at most, in perchlorates, where our DFT code's match a calculation with all the electrons."}, "notes": ["Sites are numbered by element in the order of the structure's list, and are given only where an element's atoms differ by 0.05 e or more.", "A Bader charge is not an oxidation state: in a salt it's usually smaller, and in an alloy it also counts how the atoms share the space.", "Our own script averages the atoms' charges, and gives any maximum of the density on a bond between two like atoms of a non-metal or metalloid to those atoms.", "The values leave out spin–orbit coupling.", "The remaining notes are on the crystal's structure and ground state.", "The gap in r²SCAN+rVV10 is typically 20 to 30% too narrow, by our tests.", "With spin–orbit coupling a gap in r²SCAN+rVV10 is usually too narrow, so it needn't be nearer the real one than the gap without."], "structure": {"cell": {"a": 6.904, "b": 8.358, "c": 9.89, "alpha": 104.16, "beta": 96.58, "gamma": 102.86}, "sites": [["N", "2i", 0.1543, 0.2837, 0.203], ["H", "2i", 0.1446, 0.1768, 0.3695], ["H", "2i", 0.1655, 0.3989, 0.0408], ["H", "2i", 0.2412, 0.8519, 0.4837], ["H", "2i", 0.2579, 0.4628, 0.5518], ["H", "2i", 0.2824, 0.6933, 0.2077], ["H", "2i", 0.3716, 0.7724, 0.6067], ["H", "2i", 0.4929, 0.8465, 0.4759], ["Cd", "2i", 0.2462, 0.038, 0.9258], ["C", "2i", 0.1781, 0.2969, 0.3428], ["C", "2i", 0.1897, 0.4236, 0.1549], ["C", "2i", 0.24, 0.456, 0.44], ["C", "2i", 0.2535, 0.5837, 0.2494], ["C", "2i", 0.2805, 0.6041, 0.3953], ["C", "2i", 0.3505, 0.7777, 0.4972], ["O", "2i", 0.0929, 0.1287, 0.1111], ["I", "2i", 0.1722, 0.1853, 0.7132], ["I", "2i", 0.3657, 0.7324, 0.9056]], "relaxed_in": "r²SCAN+rVV10", "starting_structure": "a measured one from the Crystallography Open Database"}, "values": {"mean_charges_e": {"N": -0.77, "H": 0.09, "Cd": 1.01, "C": 0.15, "O": -0.72, "I": -0.51}, "charges_of_unlike_sites_e": {"H1": 0.15, "H2": 0.13, "H3": 0.06, "H4": 0.1, "H5": 0.1, "H6": 0.04, "H7": 0.05, "C1": 0.43, "C2": 0.42, "C3": 0.01, "C4": 0.03, "C5": 0.02, "C6": -0.04, "I1": -0.54, "I2": -0.48}, "mean_basin_volumes_Å3": {"N": 9.5, "H": 6.7, "Cd": 19.5, "C": 11.0, "O": 13.9, "I": 51.3}}, "ground_state": {"method": "r²SCAN+rVV10", "program": "our DFT code", "energy_above_hull_meV_per_atom": 239, "magnetic_order": "none"}, "notes_on_the_results": {"notes": ["The basins leave out 3% of the cell, where the density is under 0.001 electrons per bohr³."]}, "run_times": {"this_property": ["Our DFT code, r²SCAN+rVV10 single point with Bader charges (36 atoms, 80 k-points): 21 s on 16 vCPUs (AMD EPYC)."]}}